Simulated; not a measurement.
{"formula": "Nb2RhAl3", "space_group": "P6_3/mmc", "property": "Bader charges", "method": {"name": "r²SCAN, with Bader's analysis of the density", "program": "our DFT code", "known_error": "In our tests on over 100 crystals, our DFT code's and VASP's mean charges of an element differed by 0.01 e in the median, and by about 0.3 e at most, in perchlorates, where our DFT code's match a calculation with all the electrons."}, "notes": ["A Bader charge is not an oxidation state: in a salt it's usually smaller, and in an alloy it also counts how the atoms share the space.", "Our own script averages the atoms' charges, and gives any maximum of the density on a bond between two like atoms of a non-metal or metalloid to those atoms.", "Electrons between the atoms, as in an electride, count as an atom's unless the density has a maximum there."], "structure": {"cell": {"a": 5.203, "c": 7.885}, "sites": [["Nb", "4f", "1/3", "2/3", 0.0724], ["Rh", "2a", 0, 0, 0], ["Al", "6h", 0.8307, 0.6614, 0.25]], "relaxed_in": "r²SCAN", "starting_structure": "a calculated one from the Open Quantum Materials Database"}, "values": {"mean_charges_e": {"Nb": 0.53, "Rh": -3.51, "Al": 0.82}, "mean_basin_volumes_Å3": {"Nb": 17.1, "Rh": 27.3, "Al": 10.3}}, "ground_state": {"method": "r²SCAN", "program": "our DFT code", "energy_above_hull_meV_per_atom": 0, "magnetic_order": "none"}, "run_times": {"this_property": ["Our DFT code, r²SCAN single point with Bader charges (12 atoms, 700 k-points): 25 s on 4 vCPUs (AMD EPYC)."]}}